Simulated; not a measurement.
{"formula": "TlMnIn4S8", "space_group": "R3m", "property": "band gap", "method": {"name": "HSE06, without phonons or spin–orbit coupling", "program": "dft", "known_error": "In our tests HSE06 left no gap in two magnets that are measured to have one of about 1 eV or more."}, "notes": ["The calculation keeps the crystal's symmetry, so it could miss a gap that needs orbitals or charges to order, or atoms to pair.", "The remaining notes are on the crystal's structure and ground state.", "Without a U, r²SCAN can turn an insulating sulfide or selenide with moments into a metal, as r²SCAN did GaV₄S₈ in our tests, though most such metals had no gap in HSE06 either.", "r²SCAN can give a metal moments that are too large, or that the real one lacks, and can choose the wrong order."], "values": {"band_gap_eV": 0.0}, "structure": {"cell": {"a": 7.833, "c": 18.63}, "sites": [["Tl", "3a", 0, 0, 0], ["Mn", "3a", 0, 0, 0.3912], ["In", "3a", 0, 0, 0.7703], ["In", "9b", 0.1623, 0.8377, 0.2241], ["S", "3a", 0, 0, 0.1471], ["S", "3a", 0, 0, 0.6334], ["S", "9b", 0.1542, 0.8458, 0.4781], ["S", "9b", 0.1906, 0.8094, 0.9739]], "relaxed_in": "r²SCAN", "starting_structure": "a calculated one from the Alexandria database"}, "ground_state": {"method": "r²SCAN", "program": "dft", "energy_above_hull_meV_per_atom": 71, "band_gap_eV": 0.0, "band_gap_with_spin_orbit_eV": 0.0, "magnetic_order": "antiferromagnetic"}, "run_times": {"this_property": ["HSE06 single point with band energies, 2 runs (28 atoms, 36 k-points, bands at 3 k-points, spin-polarised): 3.1 to 4.2 min each on 32 vCPUs (Intel Xeon).", "PBEsol+U single point, 2 runs (28 atoms, 4 k-points, spin-polarised): 11 to 15 s each on 4 vCPUs (Intel Xeon).", "PBEsol+U search for the lowest filling of the orbitals (28 atoms, 4 k-points, spin-polarised, light settings): 18 s on 4 vCPUs (Intel Xeon).", "Together these used 3.9 vCPU-hours."]}}